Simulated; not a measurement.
{"formula": "HoSF", "space_group": "P4/nmm", "property": "refractive index and optical absorption", "method": {"name": "r²SCAN by independent particles, moved to HSE06's gap, without excitons, local fields, phonons or spin–orbit coupling", "program": "our DFT code"}, "notes": ["The 4f electrons of Ho are held in the core, so every transition from or to them is missing, and the real crystal can absorb light below these onsets.", "The onsets share the error of HSE06's gap. In our tests on six semiconductors with 4f electrons in the core, HSE06's gap was narrower than the measured one, mostly an edge of absorption, by 0.35 eV on average and by up to 0.6.", "The remaining notes are on the crystal's structure and ground state.", "Ho is calculated as trivalent, with its 4f electrons held in the core, so their moment and levels are left out. Its PAW file is pslibrary's, regenerated with an added f projector that was set by agreement with VASP.", "The gap in r²SCAN is typically 20 to 30% too narrow, by our tests."], "caution": "The crystal's structure or ground state is in some doubt; see the notes after the results.", "values": {"refractive_index_at_long_wavelengths": 2.31, "electronic_permittivity": 5.36, "refractive_index_at_589_nm": 2.42, "refractive_index_at_589_nm_by_polarisation": {"across c": 2.5, "along c": 2.25}, "birefringence_at_long_wavelengths": 0.188, "birefringence_at_589_nm": 0.244, "abbe_number": null, "onset_of_direct_absorption_at_1_per_μm_eV": 2.66, "onset_above_band_gap_eV": 0.45, "onset_of_direct_absorption_at_10_per_μm_eV": 4.16, "direct_absorption_at_589_nm_per_μm": 0, "efficiency_of_an_ideal_solar_cell_0.5_μm_thick_by_direct_absorption_percent": 9.3}, "structure": {"origin_choice": 2, "cell": {"a": 3.743, "c": 6.776}, "sites": [["Ho", "2c", 0.25, 0.25, 0.226], ["S", "2c", 0.25, 0.25, 0.6453], ["F", "2a", 0.75, 0.25, 0]], "relaxed_in": "r²SCAN", "starting_structure": "a measured one from the Crystallography Open Database"}, "ground_state": {"method": "r²SCAN", "program": "our DFT code", "energy_above_hull_meV_per_atom": 0, "magnetic_order_without_4f_moments": "none"}, "notes_on_the_results": {"notes": ["Every transition is moved up by 0.49 eV, which makes the least direct gap 2.21 eV, as in HSE06. That is also its band gap.", "The transition across r²SCAN's least direct gap, at Γ, is forbidden or nearly so: its Kane energy 2|p|²/m is under 0.01 eV. The first transition at that point whose mean Kane energy is 1 eV or more lies 1.75 eV higher.", "Direct absorption that is under 1 per μm, but can still matter in a thick piece, begins at the least direct gap of 2.21 eV.", "Some polarisation reaches 1 per μm at 2.59 eV, and at 3.76 eV all of them do, a spread of 1.18 eV. By axis, it is first reached at 2.59 eV across c and 3.76 eV along c.", "Up to 9 eV, the mean ε₂, smoothed, has a peak of 12 at 7.0 eV.", "The mean index rises by 0.1033 from 656 to 486 nm, for an Abbe number of 13.8, which doesn't count, since the crystal absorbs at or near those wavelengths.", "Sunlight (AM1.5G) offers 10.4 mA/cm² above the band gap of 2.21 eV, of which a film 500 nm thick on a mirror, with no reflection at its front, absorbs 5.4. With only the radiative loss of a perfect absorber with that gap, a film's efficiency would be 9.3%.", "The remaining notes are on the crystal's structure and ground state.", "Learned potentials relaxed some other structures of this formula and put them higher, and DFT didn't calculate them, so one may still be lower."], "on_the_method": {"known_error": "We have no test with 4f electrons held in the core, and in our tests on 54 other crystals with direct gaps over 1.2 eV, it missed the refractive index measured below the gap by 3% on average."}}, "run_times": {"this_property": ["Our DFT code, HSE06 single point with band energies (6 atoms, 108 k-points, bands at 1 k-point): 17 s on 16 vCPUs (AMD EPYC).", "Our DFT code, r²SCAN single point with independent-particle optics, 2 runs (6 atoms, 192 k-points): 8 s (1 k-point for the optics, 20 empty bands) and 64 s (31 empty bands) on 4 vCPUs (AMD EPYC).", "Together these used 9.3 vCPU-minutes."]}}